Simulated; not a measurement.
{"formula": "Y2Ni2GeSi", "space_group": "P-6m2", "property": "magnetic ground state among collinear orders", "method": {"name": "r²SCAN", "program": "dft", "known_error": "On metals of V to Ni other than oxides and halides in our tests, it told rightly whether a magnet has a net moment or is an antiferromagnet in 82 of 96, made strong magnets' net moments 14% too large on average, and gave moments to 13 of 22 that have no magnetic order. Its competing phases and elements may have used any of our builds. Put on one zero, their energies agreed within 0.13 meV per atom in nine of ten, but about one magnetic run in fifty ended in another state."}, "notes": ["The moments are spins alone, and a site's is that within a sphere whose radius is about 0.4 of its atom's shortest bond.", "A label such as Ni1 counts that element's sites, in the structure's order.", "Moments that are too large can reverse the polarisation's sign, as they do in iron.", "In our tests r²SCAN made most magnetic metals' net moments too large, a few by over half. A weak moment can be several times too large, and even a large one may not be real."], "caution": "Some of these results are doubtful; see the notes after them.", "values": {"magnetic_order": "ferromagnetic", "kind_of_order_is_decided_in_this_method": false, "net_moment_μB_per_formula_unit": 0.46, "magnetisation_T": 0.048, "site_moments_μB": {"Ni1": 0.16, "Ni2": 0.18}, "spin_polarisation_at_fermi_level_percent": -32, "list_of_orders": [{"order": "parallel spins (0.2 μB on only half of the Ni)", "energy_meV_per_magnetic_atom": 0}, {"order": "no moments", "energy_meV_per_magnetic_atom": 1.9}]}, "structure": {"cell": {"a": 4.005, "c": 7.95}, "sites": [["Y", "2g", 0, 0, 0.2476], ["Ni", "1c", "1/3", "2/3", 0], ["Ni", "1f", "2/3", "1/3", 0.5], ["Ge", "1d", "1/3", "2/3", 0.5], ["Si", "1e", "2/3", "1/3", 0]], "relaxed_in": "r²SCAN", "starting_structure": "a calculated one from the Open Quantum Materials Database"}, "ground_state": {"method": "r²SCAN", "program": "dft", "energy_above_hull_meV_per_atom": 33}, "notes_on_the_results": {"notes": ["By their coarse meshes of k-points, the list's energies can be several meV off.", "The polarisation is averaged over about 0.1 eV, and is negative since it favours the minority spin.", "The magnetic order is undecided, since the lowest states are too close to rank with confidence. One of them has no moments, and the values are for another. DFT often gives a metal weak moments that the real one lacks, so this one's may not be real.", "This is the lowest state found from six collinear starts. The list's distances and energies, per Ni, are from rougher runs with fewer k-points, on the structure relaxed from parallel spins. With the two compared states relaxed and with the full k-points, the best other state lies 2.5 meV per Ni higher."]}}